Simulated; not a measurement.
{"formula": "LaMgAl11O19", "space_group": "P6_3mc", "property": "relaxed structure and formation energy", "method": {"name": "r²SCAN", "program": "dft", "known_error": "On oxides and halides in our tests, it missed measured formation enthalpies by 0.07 eV per atom and volumes by 1% on average. Its competing phases and elements may have used any of our builds. Put on one zero, their energies agreed within 0.13 meV per atom in nine of ten, but about one magnetic run in fifty ended in another state."}, "notes": ["A learned potential took the relaxation's first steps, and DFT finished it. No distortion of lower symmetry was looked for, except any that an order of spins or orbitals brings, so the crystal may be unstable against one.", "The hull is built from a list of measured and predicted phases of these elements, in the same method. Most of those were relaxed by a learned potential and then loosely by DFT, which in a few left the potential's cell as it was.", "A label such as Al1 counts that element's sites, in the structure's order.", "The formation energy is relative to double hcp La, hcp Mg, fcc Al and O₂ molecules.", "Our list of phases has no other structure of this formula, so none was compared.", "The relaxed crystal is itself among the listed phases, one from the Materials Project.", "The gap in r²SCAN is typically 20 to 30% too narrow, by our tests."], "values": {"formation_energy_eV_per_atom": -3.35, "energy_above_hull_meV_per_atom": 0, "cohesive_energy_eV_per_atom": 6.45, "band_gap_eV": 4.97, "gap_is_direct": false, "least_direct_gap_eV": 5.05, "density_g_per_cm3": 4.25, "volume_Å3_per_atom": 9.33, "magnetic_order": "none", "dimensions_of_bonding": 3, "is_polar": true, "nearest_neighbours_Å": {"Al–O": 1.77, "Mg–O": 1.91, "La–O": 2.65}, "neighbours": {"La": "12 O (3 at 2.65, 3 at 2.70 and 6 at 2.80 Å) [LaO₁₂ anticuboctahedron]", "Mg": "4 O (3 at 1.91 and 1 at 1.96 Å) [MgO₄ tetrahedron]", "Al1, Al6 and Al7": "6 O at 1.83 to 2.02 Å [AlO₆ octahedron, uneven bonds, angles 81 to 99°]", "Al2": "5 O (3 at 1.77, 1 at 1.84 and 1 at 2.60 Å)", "Al3 and Al4": "6 O at 1.86 to 2.00 Å [AlO₆ octahedron, angles 80 to 102°]", "Al5": "4 O (3 at 1.80 and 1 at 1.81 Å) [AlO₄ tetrahedron]", "O1": "4 Al (3 at 1.83 and 1 at 2.60 Å)", "O2": "4 Al (1 at 1.84 and 3 at 1.91 Å)", "O3 and O5": "3 Al at 1.86 to 1.90 Å and 1 Mg at 1.91 to 1.96 Å", "O4 and O6": "4 Al at 1.80 to 2.02 Å", "O7": "3 Al (1 at 1.77, 1 at 1.99 and 1 at 2.00 Å) and 2 La at 2.80 Å", "O8 and O9": "3 Al at 1.86 to 1.87 Å and 1 La at 2.65 to 2.70 Å"}, "shortest_distances_of_other_pairs_Å": {"Al–Al": 2.68, "La–Al": 3.24, "Mg–Al": 3.27}, "lowest_mixture_of_other_formulas": [{"formula": "Al2O3", "space_group": "R-3c", "share_of_atoms": 0.625, "formation_energy_eV_per_atom": -3.308, "structure_is_from": "the Materials Project"}, {"formula": "MgAl2O4", "space_group": "Fd-3m", "share_of_atoms": 0.219, "formation_energy_eV_per_atom": -3.254, "structure_is_from": "the Materials Project"}, {"formula": "LaAlO3", "space_group": "R-3c", "share_of_atoms": 0.156, "formation_energy_eV_per_atom": -3.617, "structure_is_from": "the Materials Project"}], "energy_above_that_mixture_meV_per_atom": -6}, "measured": ["Measured on LaMgAl11O19 (hexagonal, P63/mmc): density 4.18 g/cm³ (single crystal)."], "structure": {"cell": {"a": 5.587, "c": 22.082}, "sites": [["La", "2b", "1/3", "2/3", 0.0005], ["Mg", "2b", "1/3", "2/3", 0.2759], ["Al", "2a", 0, 0, 0.252], ["Al", "2a", 0, 0, 0.4859], ["Al", "2b", "1/3", "2/3", 0.4374], ["Al", "2b", "1/3", "2/3", 0.5585], ["Al", "2b", "1/3", "2/3", 0.7233], ["Al", "6c", 0.1668, 0.8332, 0.8561], ["Al", "6c", 0.1685, 0.8315, 0.1411], ["O", "2a", 0, 0, 0.1037], ["O", "2a", 0, 0, 0.4026], ["O", "2b", "1/3", "2/3", 0.1871], ["O", "2b", "1/3", "2/3", 0.8051], ["O", "6c", 0.148, 0.852, 0.3054], ["O", "6c", 0.1566, 0.8434, 0.6983], ["O", "6c", 0.1805, 0.8195, 0.4981], ["O", "6c", 0.4935, 0.5065, 0.9002], ["O", "6c", 0.4963, 0.5037, 0.0972]], "relaxed_in": "r²SCAN", "before_relaxation": {"source": "a calculated one from the Materials Project", "space_group": "P6_3mc", "cell": {"a": 5.644, "c": 22.284}, "sites": [["La", "2b", "1/3", "2/3", 0], ["Mg", "2b", "1/3", "2/3", 0.2756], ["Al", "2a", 0, 0, 0.2518], ["Al", "2a", 0, 0, 0.4863], ["Al", "2b", "1/3", "2/3", 0.4375], ["Al", "2b", "1/3", "2/3", 0.5585], ["Al", "2b", "1/3", "2/3", 0.7232], ["Al", "6c", 0.1661, 0.8339, 0.8563], ["Al", "6c", 0.1682, 0.8318, 0.1406], ["O", "2a", 0, 0, 0.103], ["O", "2a", 0, 0, 0.4027], ["O", "2b", "1/3", "2/3", 0.1866], ["O", "2b", "1/3", "2/3", 0.8052], ["O", "6c", 0.1481, 0.8519, 0.3054], ["O", "6c", 0.1567, 0.8433, 0.6979], ["O", "6c", 0.1808, 0.8192, 0.4981], ["O", "6c", 0.4924, 0.5076, 0.9006], ["O", "6c", 0.4952, 0.5048, 0.0965]]}}, "notes_on_the_results": {"notes": ["Through its 12 O, La shares faces with 6 Al, edges with 9 Al, and corners with 6 La. Through its 4 O, Mg shares corners with 12 Al. Through its 4 to 6 O, each Al shares faces with 0 to 3 La and 0 to 1 Al, edges with 0 to 3 La and 0 to 6 Al, and corners with 0 to 3 Mg and 3 to 12 Al (Al–O–Al 117 to 147°).", "No moments survive from a start with parallel spins.", "The band gap is indirect, from Γ to M. The least direct gap lies at a point near k = (0.12, 0, 0). Here k is in the reciprocal axes of the conventional cell."]}, "run_times": {"relaxation_and_ground_state": ["The learned potential PET-MAD, first guess at the structure, which DFT may not use (64 atoms): 13 s on 4 vCPUs (Intel Xeon).", "r²SCAN single point, 2 runs (64 atoms): 21 s (98 k-points) and 29 s (16 k-points, spin-polarised) on 16 vCPUs.", "r²SCAN relaxation (64 atoms, 16 k-points, 5 steps): 20 s on 16 vCPUs (AMD EPYC).", "r²SCAN single point with band energies, 2 runs (64 atoms, 16 k-points): 22 s (bands at 25 k-points) and 27 s (bands at 32 k-points) on 16 vCPUs (AMD EPYC).", "Together these used 33 vCPU-minutes."]}}